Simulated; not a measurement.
{"formula": "KNaNdTaO5", "space_group": "P4/nmm", "property": "point defect", "of": {"defect": "Mn on Ta's site"}, "method": {"name": "HSE06 supercell at one k-point, with the atoms held where r²SCAN left them after a search in PBEsol, and corrected for its size", "program": "VASP 6.6.1, with our DFT code for the band gap and the permittivities, and pydefect 0.10.1 for the correction", "known_error": "Twelve levels of V to Ni in five semiconductors, none an oxide or halide, lay 0.2 eV too near the valence band on average and up to 0.75."}, "notes": ["Charges from +2 to −2 were calculated, in a supercell of 72 atoms whose images lie 11.5 Å apart. There, at one mean-value k-point, away from Γ, VASP relaxed 28 defect structures with PBEsol, and then, with r²SCAN, the best at each charge that the defect held. A relaxation stops, often at its first step in the second functional, once it is predicted to gain under 4 meV more in the first or 8 meV in the second, and that gain is counted. One that runs out of steps may have up to 50 meV left. The size correction (after Kumagai and Oba) uses a static permittivity of 11.9 to 12.9 by axis.", "Where Mn has a partly filled d or f shell, its levels are less sure, since its structures and spins come from semilocal functionals, and a hybrid too can misplace such a shell.", "Only the nearest neighbours are listed, so longer bonds may be left out.", "In such a compound of Ta, HSE06's gap may be too wide as well as too narrow, and the levels' depths err with it.", "The remaining notes are on the crystal's structure and ground state.", "Nd is calculated as trivalent, with its 4f electrons held in the core, so their moment and levels are left out. Its PAW file is pslibrary's, regenerated with an added f projector that was set by agreement with VASP.", "The gap in r²SCAN is usually too narrow, but the 4f levels that are left out, above all Pr's and Tb's, can really lie inside a wide gap, and make the real one narrower still.", "The ground state's values with spin–orbit coupling are our DFT code's without it, plus the changes that VASP finds in r²SCAN, since our DFT code can't add it with our PAW files that hold 4f electrons in the core."], "caution": "Some of these results are doubtful; see the notes after them.", "values": {"host_band_gap_eV": 4.97, "stable_charges": [1, 0, -1, -2], "further_charges_may_be_stable": true, "transition_levels": [{"charges": "+1/0", "above_valence_band_eV": 0.75, "below_conduction_band_eV": 4.22}, {"charges": "0/-1", "above_valence_band_eV": 1.56, "below_conduction_band_eV": 3.41}, {"charges": "-1/-2", "above_valence_band_eV": 3.42, "below_conduction_band_eV": 1.55}]}, "structure": {"origin_choice": 2, "cell": {"a": 5.742, "c": 8.246}, "sites": [["K", "2a", 0.75, 0.25, 0], ["Na", "2c", 0.25, 0.25, 0.2409], ["Nd", "2b", 0.75, 0.25, 0.5], ["Ta", "2c", 0.25, 0.25, 0.7431], ["O", "2c", 0.25, 0.25, 0.9664], ["O", "8j", 0.0201, 0.0201, 0.6726]], "relaxed_in": "r²SCAN", "starting_structure": "a calculated one from the Materials Project"}, "ground_state": {"method": "r²SCAN", "program": "our DFT code", "energy_above_hull_meV_per_atom": 0, "magnetic_order_without_4f_moments": "none"}, "notes_on_the_results": {"notes": ["VASP then ran HSE06 on five of the defect's structures and on the perfect cell, with the atoms held. Those are the states that were stable in r²SCAN or might become so, with any other spin that lay lowest in PBEsol but that neither of the two could hold, and the hybrid hasn't tested any other charge. The valence-band top is the perfect cell's highest level, moved by r²SCAN's step from its k-point to the true top, and the gap of 5.0 eV is HSE06's by our DFT code. These values leave out spin–orbit coupling, which hardly changes the ground state's gap. The 4f electrons of Nd are held in the core, so any band edge, level or trapping that they would bring is left out.", "The study in r²SCAN has these doubts. At a charge of +2, but for the move of the valence-band top to HSE06's, holes are bound hardly more deeply than in the perfect crystal, if at all, and may lie on the host. So that charge isn't counted. Whether a charge more positive than +1 is stable isn't known, since that turns on an energy that this method can't give. The hybrid ran only on its structures, so a level beside a charge of +2 isn't settled here either.", "As the Fermi level rises through the gap, the defect's charge goes from +1 to 0, then −1, then −2. (+1/0) lies 0.75 eV above the valence-band top and 4.22 eV below the conduction-band bottom. (0/−1) lies 1.56 eV above the valence-band top and 3.41 eV below the conduction-band bottom. (−1/−2) lies 3.42 eV above the valence-band top and 1.55 eV below the conduction-band bottom.", "Counting from the valence-band top, the study from r²SCAN's energies, in the same gap, has (+2/+1) at 0.21 eV; (+1/0) at 1.22 eV; (0/−1) at 2.03 eV; (−1/−2) at 3.82 eV. Not all of that study's levels are settled.", "At a charge of +1, with one unpaired electron and 72% of the atoms' spin on one Mn, it has 5 O at 1.64 to 1.79 Å, where Ta had 5 O at 1.84 to 1.96 Å. At a charge of 0, with two unpaired electrons and 87% of the atoms' spin on one Mn, it has 5 O at 1.69 to 1.90 Å, where Ta had 5 O at 1.84 to 1.96 Å. At a charge of −1, with three unpaired electrons and 98% of the atoms' spin on one Mn, it has 5 O at 1.77 to 1.90 Å, where Ta had 5 O at 1.84 to 1.96 Å. At a charge of −2, with four unpaired electrons and 95% of the atoms' spin on one Mn, it has 5 O at 1.95 Å, where Ta had 5 O at 1.84 to 1.96 Å.", "At a charge of +2, HSE06 leaves a force of 0.9 eV/Å, net of any in the perfect cell, on an atom of a localised state that misses being stable by 0.25 eV, so that state might gain up to some tenths of an eV by relaxing."]}, "run_times": {"this_property": ["Our DFT code, r²SCAN single point (18 atoms, 36 k-points): 5 s on 4 vCPUs (AMD EPYC).", "Our DFT code, HSE06 single point (18 atoms, 32 k-points): 19 s on 16 vCPUs (AMD EPYC).", "Our DFT code, r²SCAN single point with band energies (18 atoms, 64 k-points, bands at 4 k-points): 15 s on 4 vCPUs (Intel Xeon).", "Our DFT code, r²SCAN DFPT Γ-point phonons, permittivity and Born charges with their ground state (18 atoms, 36 k-points): 2.6 min on 16 vCPUs (AMD EPYC).", "pydefect, finite-size charge corrections, 30 runs: 1 to 4 s each on 4 vCPUs, summing to 64 s.", "Its runs, timed or not, include those on the perfect crystal, and the semilocal search for the defect's structures."]}}